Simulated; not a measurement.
{"material": "amorphous SiO₂/largely crystalline HfO₂ with an oxide layer of 75% Tl and 25% Ti", "family": "dipole layers between amorphous silica and largely crystalline hafnia", "design": {"dopant": "Tl", "codopant": "Ti", "share": 25}, "added_cations_1e14_per_cm2": {"Ti": 1.81, "Tl": 5.44}, "method": "Learned potentials made this structure. NEP89 quenched the two films, and PET-MAD relaxed them, and then, with every mass set to 25 u, melted the middle of the stack at 5000 K, held it at 3200 K for 4.5 ps, cooled it to 1400 K in 9 ps and then to 100 K, and relaxed it. r²SCAN at 500 eV (PAW, Γ point, dipole correction) then relaxed it for up to 12 steps, towards 0.12 eV/Å. Atoms tagged 0 stayed where the potentials put them, and those tagged 2 moved as one body. The undoped stacks' and crystalline oxides' values were calculated beforehand in the DFT code, with the same PAW files. A threshold shift is the vacuum step of a blank, which is the same stack with a layer of HfO₂, less this stack's.", "check_against_measurements": "This method missed its check: for six elements, differences between mean shifts were 0.32 V off, where 0.25 was allowed and predicting no change gives 0.44. That supports a large change's direction, and not its size. The other quantities are unchecked. Measured with Ti alone, in other stacks: about +0.25 V for 1 nm of its oxide (Maeng et al., Applied Physics Letters 96, 082905, 2010). No measured shift was compared for Tl.", "limits": "There is no silicon channel, gate metal or fixed charge, and the layer was put at the interface by hand. The potentials have no explicit long-range electrostatics. PET-MAD's energies favour large dipoles more than r²SCAN's do, so it probably exaggerates differences between layers. The slab's free faces can set its gap. The melt's height is fixed by an assumed volume for each oxide, which the added thickness mostly repeats.", "note": "This is one small glass. Its step scatters from glass to glass by 0.6 to 1.2 V, depending on the layer, so only the mean of many is a prediction. A state's shares are as the DFT code divides it among the atoms, and another division would give other shares.", "zero_of_the_shifts": "The blank only adds HfO₂ to HfO₂, which should shift nothing, yet its vacuum step lies 0.26 ± 0.05 V from that of the stack with no layer, for an unknown cause. So the zero of these shifts is unsure by about that much, and those from the blank were mostly more negative than the measured ones.", "threshold_shift_of_all_cells_V": {"mean": -0.962, "standard_error": 0.072, "cells": 125, "mean_from_the_stack_with_no_layer": -0.69}, "r2SCAN": {"vacuum_step_hafnia_less_silica_eV": -0.146, "slab_gap_eV": 3.028, "highest_filled_state_shares": {"O": 0.62, "Si": 0.0, "Hf": 0.04, "Tl": 0.32, "Ti": 0.01}, "lowest_empty_state_shares": {"O": 0.37, "Si": 0.07, "Hf": 0.02, "Tl": 0.51, "Ti": 0.03}, "threshold_shift_V": -0.738, "largest_force_left_eV_per_angstrom": 0.214, "dopants": {"Ti": {"effective_coordination_number": 4.18, "oxygen_bond_angstrom": 1.858, "share_of_its_oxygens_on_Si": 0.0, "share_of_its_oxygens_on_Hf": 0.89}, "Tl": {"effective_coordination_number": 2.67, "oxygen_bond_angstrom": 2.539, "share_of_its_oxygens_on_Si": 0.13, "share_of_its_oxygens_on_Hf": 0.87}}, "Si_O_Si_bridges": 47, "oxygens_on_one_Si": 2, "O_O_bonds": 0}, "structure_from_the_learned_potentials": {"cell_angstrom": [10.5, 10.5, 29.0], "elements": "O Si O O O O Si O O O Si O O Si O O Si Si Si O O Si O O O Si Si O Si O O O Si O O Si Si O O Si O Si O Si O O O O Si Si O O Si O O Si O O Si O O O O O O O Si O O O Si O O O Hf O O O O O Hf O O Hf O O Hf O O O Hf O O O Hf O O O Hf O Hf O O O O O O O O O O O Hf O O Hf Hf Hf O O Hf O O Hf Hf Hf Hf Hf Hf Hf O O O Hf Hf Hf O O O O O O Hf O O Tl Tl Tl Tl Ti O Tl Ti O O O Tl O O", "tags": "010010001011001101110100101100110100100110001000000100100001011101101111112212221112112212212112212111222112122222112122222121222111111121111212111111111111111", "positions_angstrom": [[7.891, 5.193, 6.314], [9.29, 1.826, 10.442], [6.822, 0.282, 8.044], [1.609, 0.13, 7.994], [2.124, 1.125, 10.137], [0.536, 1.276, 5.873], [8.693, 3.921, 6.978], [8.406, 7.182, 8.015], [3.464, 9.074, 12.4], [0.491, 7.145, 7.908], [8.788, 4.709, 10.088], [7.792, 1.712, 9.871], [2.058, 3.404, 5.364], [9.74, 7.282, 8.954], [9.666, 6.097, 10.103], [6.953, 9.049, 10.058], [4.563, 2.6, 8.253], [2.441, 8.146, 11.521], [3.184, 5.236, 11.617], [7.576, 5.343, 15.268], [5.439, 8.671, 7.747], [9.948, 9.36, 11.197], [3.94, 5.146, 5.226], [1.858, 6.798, 5.635], [2.992, 5.344, 9.971], [4.308, 0.776, 5.924], [6.006, 6.018, 10.926], [0.94, 8.862, 11.676], [6.03, 9.64, 8.898], [7.02, 7.79, 5.841], [6.055, 9.724, 12.512], [4.101, 1.005, 11.891], [7.302, 1.797, 8.31], [9.813, 8.73, 9.697], [4.41, 7.724, 5.48], [0.564, 7.515, 6.311], [7.042, 8.745, 11.656], [9.622, 7.086, 5.684], [4.414, 2.258, 5.175], [3.771, 1.003, 10.318], [9.751, 0.524, 11.324], [1.221, 1.483, 8.797], [6.127, 2.892, 8.35], [3.434, 6.524, 5.961], [4.864, 5.272, 11.809], [3.928, 3.719, 7.298], [5.436, 10.142, 5.567], [4.317, 1.161, 7.516], [8.194, 6.815, 6.435], [3.628, 3.622, 5.709], [8.135, 2.38, 7.026], [2.523, 6.662, 12.177], [0.884, 2.815, 6.293], [3.536, 6.479, 7.571], [10.185, 1.657, 9.126], [1.424, 10.497, 6.373], [8.848, 4.271, 8.539], [2.868, 0.084, 5.636], [5.616, 8.594, 6.13], [7.271, 5.02, 10.603], [0.703, 9.109, 6.054], [6.585, 7.215, 11.848], [2.658, 3.992, 12.383], [4.723, 10.334, 9.694], [10.112, 3.799, 6.205], [4.122, 2.491, 9.779], [3.647, 6.62, 9.189], [1.507, 2.741, 7.81], [5.253, 6.59, 9.599], [9.2, 2.25, 15.019], [4.512, 10.241, 12.876], [2.939, 7.939, 9.947], [8.488, 0.893, 18.178], [1.115, 8.856, 18.048], [10.092, 0.556, 22.295], [8.345, 9.94, 22.008], [3.062, 8.512, 19.559], [6.593, 9.618, 23.82], [8.343, 7.217, 21.816], [8.34, 1.967, 21.809], [10.131, 4.731, 18.373], [3.018, 0.765, 20.031], [5.42, 1.536, 18.071], [4.841, 8.471, 23.397], [10.134, 8.512, 20.077], [4.402, 0.423, 14.304], [1.341, 8.473, 23.401], [1.341, 4.694, 22.011], [1.221, 3.466, 18.036], [4.841, 9.941, 22.006], [8.341, 3.218, 23.395], [9.749, 7.722, 15.402], [8.342, 4.692, 22.009], [3.73, 3.364, 16.714], [8.424, 7.29, 19.678], [3.093, 1.926, 23.764], [3.096, 7.177, 23.773], [6.323, 0.017, 16.291], [6.592, 5.806, 22.3], [3.47, 0.033, 17.051], [8.293, 2.311, 19.665], [10.096, 0.808, 20.235], [4.839, 4.693, 22.009], [6.588, 7.178, 23.768], [6.591, 1.926, 23.762], [10.071, 5.987, 20.1], [8.216, 8.909, 18.465], [4.838, 7.218, 21.813], [3.239, 3.319, 19.651], [4.839, 1.967, 21.809], [10.088, 1.924, 23.768], [1.341, 9.942, 22.008], [3.091, 0.556, 22.294], [1.338, 7.22, 21.818], [3.004, 6.016, 20.17], [4.758, 7.17, 19.573], [8.343, 8.47, 23.399], [9.976, 9.998, 18.722], [3.09, 9.619, 23.821], [1.338, 1.969, 21.811], [4.84, 3.218, 23.394], [10.093, 9.617, 23.824], [10.089, 7.175, 23.777], [1.375, 7.359, 19.629], [10.091, 5.808, 22.302], [1.335, 2.2, 19.686], [1.34, 3.22, 23.397], [6.593, 0.555, 22.293], [3.09, 5.808, 22.301], [8.079, 3.458, 15.956], [6.626, 0.788, 20.165], [4.478, 5.998, 17.957], [10.078, 3.325, 19.927], [4.842, 1.418, 16.125], [3.018, 4.613, 18.127], [5.046, 2.343, 19.815], [6.591, 4.366, 23.822], [6.621, 3.428, 19.93], [8.466, 3.524, 17.938], [8.768, 6.348, 17.916], [6.623, 6.436, 20.132], [10.091, 4.365, 23.825], [6.647, 10.285, 18.229], [3.089, 4.366, 23.824], [1.108, 0.807, 18.232], [4.997, 5.479, 15.459], [1.458, 2.122, 12.788], [6.046, 2.93, 12.865], [1.625, 7.766, 15.693], [2.64, 10.082, 18.511], [8.629, 8.868, 12.046], [8.398, 10.391, 14.863], [8.956, 6.313, 16.043], [9.39, 3.4, 10.958], [5.537, 8.778, 18.778], [1.376, 6.012, 18.074], [1.116, 2.105, 15.937], [6.24, 2.752, 15.422], [9.976, 4.81, 16.216]]}, "structure_after_r2SCAN": {"cell_angstrom": [10.5, 10.5, 29.0], "elements": "O Si O O O O Si O O O Si O O Si O O Si Si Si O O Si O O O Si Si O Si O O O Si O O Si Si O O Si O Si O Si O O O O Si Si O O Si O O Si O O Si O O O O O O O Si O O O Si O O O Hf O O O O O Hf O O Hf O O Hf O O O Hf O O O Hf O O O Hf O Hf O O O O O O O O O O O Hf O O Hf Hf Hf O O Hf O O Hf Hf Hf Hf Hf Hf Hf O O O Hf Hf Hf O O O O O O Hf O O Tl Tl Tl Tl Ti O Tl Ti O O O Tl O O", "tags": "010010001011001101110100101100110100100110001000000100100001011101101111112212221112112212212112212111222112122222112122222121222111111121111212111111111111111", "positions_angstrom": [[7.891, 5.193, 6.314], [9.31, 1.82, 10.427], [6.822, 0.282, 8.044], [1.609, 0.13, 7.994], [2.12, 1.137, 10.142], [0.536, 1.276, 5.873], [8.693, 3.921, 6.978], [8.406, 7.182, 8.015], [3.519, 8.843, 12.178], [0.491, 7.145, 7.908], [8.784, 4.701, 10.09], [7.813, 1.708, 9.859], [2.058, 3.404, 5.364], [9.74, 7.282, 8.954], [9.653, 6.1, 10.102], [6.982, 8.976, 9.992], [4.563, 2.6, 8.253], [2.378, 7.99, 11.43], [3.169, 5.11, 11.564], [8.181, 3.4, 15.09], [5.439, 8.671, 7.747], [9.966, 9.354, 11.175], [3.94, 5.146, 5.226], [1.858, 6.798, 5.635], [3.023, 5.212, 9.911], [4.308, 0.776, 5.924], [5.977, 5.937, 10.937], [0.929, 8.788, 11.652], [6.03, 9.64, 8.898], [7.02, 7.79, 5.841], [6.078, 9.657, 12.399], [4.035, 0.857, 11.973], [7.302, 1.797, 8.31], [9.815, 8.743, 9.668], [4.41, 7.724, 5.48], [0.564, 7.515, 6.311], [7.065, 8.668, 11.585], [9.622, 7.086, 5.684], [4.414, 2.258, 5.175], [3.762, 0.988, 10.381], [9.788, 0.517, 11.305], [1.221, 1.483, 8.797], [6.127, 2.892, 8.35], [3.434, 6.524, 5.961], [4.828, 5.211, 11.811], [3.928, 3.719, 7.298], [5.436, 10.142, 5.567], [4.317, 1.161, 7.516], [8.194, 6.815, 6.435], [3.628, 3.622, 5.709], [8.135, 2.38, 7.026], [2.419, 6.509, 12.082], [0.884, 2.815, 6.293], [3.536, 6.479, 7.571], [10.179, 1.651, 9.095], [1.424, 10.497, 6.373], [8.848, 4.271, 8.539], [2.868, 0.084, 5.636], [5.616, 8.594, 6.13], [7.259, 4.964, 10.587], [0.703, 9.109, 6.054], [6.622, 7.141, 11.818], [2.586, 3.848, 12.26], [4.741, 10.33, 9.721], [10.112, 3.799, 6.205], [4.155, 2.45, 9.795], [3.637, 6.527, 9.179], [1.507, 2.741, 7.81], [5.235, 6.539, 9.609], [9.537, 0.191, 15.094], [4.497, 9.981, 12.773], [2.831, 7.808, 9.853], [8.846, -0.97, 18.157], [1.477, 6.998, 18.038], [10.459, -1.348, 22.305], [8.712, 8.036, 22.018], [3.406, 6.656, 19.58], [6.96, 7.714, 23.83], [8.71, 5.312, 21.826], [8.707, 0.063, 21.819], [10.518, 2.834, 18.423], [3.365, -1.124, 20.032], [5.804, -0.269, 18.132], [5.208, 6.567, 23.407], [10.484, 6.642, 20.067], [4.354, -0.301, 14.323], [1.708, 6.568, 23.411], [1.708, 2.79, 22.021], [1.645, 1.618, 18.114], [5.208, 8.037, 22.016], [8.708, 1.314, 23.405], [10.408, 5.628, 15.246], [8.709, 2.788, 22.019], [4.156, 1.638, 16.848], [8.795, 5.409, 19.651], [3.46, 0.021, 23.774], [3.463, 5.273, 23.783], [6.602, -1.702, 16.234], [6.959, 3.901, 22.31], [3.815, -1.69, 17.045], [8.672, 0.419, 19.695], [10.443, -1.084, 20.239], [5.206, 2.789, 22.019], [6.955, 5.273, 23.778], [6.958, 0.022, 23.772], [10.427, 4.107, 20.109], [8.537, 7.049, 18.474], [5.205, 5.314, 21.823], [3.616, 1.452, 19.757], [5.206, 0.063, 21.819], [10.455, 0.02, 23.778], [1.708, 8.038, 22.018], [3.458, -1.348, 22.304], [1.705, 5.316, 21.828], [3.383, 4.137, 20.158], [5.132, 5.377, 19.595], [8.71, 6.566, 23.409], [10.322, 8.127, 18.721], [3.457, 7.714, 23.831], [1.705, 0.065, 21.821], [5.207, 1.314, 23.404], [10.46, 7.713, 23.834], [10.456, 5.271, 23.787], [1.722, 5.528, 19.647], [10.458, 3.904, 22.312], [1.719, 0.315, 19.72], [1.707, 1.316, 23.407], [6.96, -1.349, 22.303], [3.457, 3.904, 22.311], [8.583, 1.547, 16.002], [6.999, -1.084, 20.164], [4.846, 4.196, 17.985], [10.458, 1.435, 19.966], [5.218, -0.149, 16.195], [3.352, 2.832, 18.315], [5.448, 0.521, 19.874], [6.958, 2.462, 23.832], [7.03, 1.58, 20.002], [8.848, 1.668, 17.995], [9.216, 4.497, 17.859], [6.987, 4.615, 20.102], [10.458, 2.461, 23.835], [6.978, 8.468, 18.181], [3.456, 2.462, 23.834], [1.461, -1.05, 18.241], [5.289, 3.6, 15.702], [1.364, 2.22, 13.208], [6.796, 2.378, 13.179], [2.208, 5.87, 15.768], [3.011, 8.25, 18.494], [8.642, 8.842, 12.004], [8.765, 8.418, 14.996], [9.492, 4.37, 15.986], [9.411, 3.394, 10.946], [5.831, 6.982, 18.725], [1.737, 4.175, 18.106], [1.621, 0.136, 15.927], [6.667, 1.118, 15.554], [10.447, 2.821, 16.247]]}, "run_times": ["melt and quench of 2 cells with the learned potential PET-MAD, 64 runs (159 atoms): 1,997 to 5,311 s each on 4 vCPUs (AMD EPYC, Intel Xeon).", "r²SCAN relaxation, 125 runs (159 atoms): 112 to 1,273 s each on 16 vCPUs (AMD EPYC, Intel Xeon).", "HSE06 single point, 4 runs (159 atoms): 459 to 720 s each on 16 vCPUs (AMD EPYC)."]}